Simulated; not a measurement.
{"formula": "Mg2ZnTeO6", "space_group": "R3", "property": "large polarons", "method": {"name": "r²SCAN, by Fröhlich's model and Feynman's solution of it, from the band masses, the Born charges and the vibrations at Γ", "program": "dft", "known_error": "In our tests on six simple semiconductors and halides, the electrons' coupling lay within 20% of the value that follows from measurements in five (listed by Devreese, arXiv:cond-mat/0004497) and was half of it in CuCl (whose measured phonon we took from memory), and holes, edges of d or f bands and compounds of Pb, Bi or Po weren't tested."}, "notes": ["Spin–orbit coupling is left out. Where an edge is made of the levels of Te, other than s levels, it can change that carrier's mass severalfold, and the other values change with the mass.", "Masses are in electron masses, at the polar phonons' energy from each band edge, and α is the Fröhlich coupling. The model leaves out short-range forces, which can trap a carrier whatever its α.", "Here k is in the reciprocal vectors of the cell that is given.", "The remaining notes are on the crystal's structure and ground state.", "The gap in r²SCAN is typically 20 to 30% too narrow, by our tests."], "values": {"electron_frohlich_coupling": 1.74, "electron_polaron_binding_meV": 117, "electron_polaron_mass_m_e": 0.55, "hole_frohlich_coupling": 4.52, "hole_polaron_binding_meV": 320, "hole_polaron_mass_m_e": 11, "mean_longitudinal_polar_phonon_meV": 66}, "structure": {"cell": {"a": 5.161, "c": 13.894}, "sites": [["Mg", "3a", 0, 0, 0], ["Mg", "3a", 0, 0, 0.49], ["Zn", "3a", 0, 0, 0.2162], ["Te", "3a", 0, 0, 0.6953], ["O", "9b", 0.001, 0.7099, 0.6043], ["O", "9b", 0.0299, 0.3351, 0.7639]], "relaxed_in": "r²SCAN", "starting_structure": "a calculated one from the Alexandria database"}, "ground_state": {"method": "r²SCAN", "program": "dft", "energy_above_hull_meV_per_atom": 25, "magnetic_order": "none"}, "notes_on_the_results": {"notes": ["ε∞ is 3.60 and ε₀ is 11.6, and 1/ε∞ − 1/ε₀, as a mean over directions, is 0.189. The longitudinal polar modes that screen most lie between 25 and 93 meV. One mean stands for them only roughly.", "Electrons, at Γ: the conductivity mass is 0.39, and α uses ⟨√m⟩² = 0.38. Summed over the polar modes, α is 1.74, and with a mean phonon of 66 meV the length √(ħ/2mω) is 12.3 Å. The polaron is bound by 117 meV, and its mass is 0.55.", "Holes, at a point near k = (0, 0, 0.59): the conductivity mass is 3.1, and α uses ⟨√m⟩² = 2.7. Summed over the polar modes, α is 4.52, and with a mean phonon of 66 meV the length √(ħ/2mω) is 4.7 Å. The polaron is bound by 320 meV, and its mass is 11. So heavy a carrier, with so short a length, may really be a small polaron, which this model doesn't describe. Another valley at a point near k = (0.56, −0.4, 0.91), 0.08 eV further from the gap, is left out.", "Each band within 0.12 eV of an edge is calculated out to 0.4 Å⁻¹ from it, and interpolated smoothly between the calculated directions. The conductivity mass is from the carriers' mean squared speed in those bands, by Boltzmann's weights. Their kT is set to two fifths of the phonons' energy, so that a parabolic band's current would be carried at that energy.", "For the coupling and the range of masses, a band is taken as a parabola in each direction, which understates α and the polaron's mass where it flattens further out. Where it doesn't reach the phonons' energy, the parabola is fitted where it comes nearest to that, and is rough. In the coupling, a split-off band counts by its Boltzmann factor at 300 K, or is left out if it's over 0.04 eV away and flat in some direction. A polaron's mass is the conductivity mass times the factor that Feynman's whole solution gives for the ellipsoid that best fits its band."]}, "run_times": {"this_property": ["r²SCAN DFPT Γ-point phonons, permittivity and Born charges with their ground state (10 atoms, 98 k-points, further k-points of its own for the field's response): 21 s on 16 vCPUs (AMD EPYC).", "r²SCAN single point with band energies, 6 runs (10 atoms, 98 k-points): from 7 s (bands at 1 k-point) to 18 s (bands at 134 k-points) on 4 vCPUs (AMD EPYC), summing to 65 s.", "r²SCAN single point with band energies (10 atoms, 98 k-points, bands at 15 k-points): 10 s on 4 vCPUs (Intel Xeon).", "Together these used 11 vCPU-minutes."]}}